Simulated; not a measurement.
{"formula": "Rb3OsO4(OH)2", "space_group": "P2_1/m", "property": "effective masses", "method": {"name": "r²SCAN without spin–orbit coupling or phonons, as the bare bands' conductivity masses, averaged over each edge's carriers at 300 K", "program": "The DFT code and BoltzTraP2 26.3.1"}, "notes": ["A carrier's mass is the harmonic mean over directions.", "The distance to the next band is the least at one k-point, among the states within 0.1 eV of the edge.", "A density-of-states mass is that of one band with both spins which would hold as many carriers.", "Spin–orbit coupling on its heavy atoms can change the masses markedly.", "The moments are held in their order, which a real crystal may have lost at 300 K. Another order, even of nearly the same energy, can halve or double a heavy mass.", "Values are capped at 50 mₑ. A heavier mass is only rough, and the interpolation's noise can make it far too light.", "Coordinates of k are in the reciprocal axes of the conventional cell.", "The remaining notes are on the crystal's structure and ground state.", "The magnetic orders were compared without spin–orbit coupling, which is strong on Os, and can change which is lowest.", "r²SCAN can choose the wrong magnetic order, or give one to a crystal that really has none."], "caution": "Some of these results are doubtful; see the notes after them.", "structure": {"cell": {"a": 6.659, "b": 9.692, "c": 6.761, "beta": 117.63}, "sites": [["Rb", "2e", 0.0034, 0.25, 0.0755], ["Rb", "4f", 0.2448, 0.5704, 0.5153], ["Os", "2e", 0.3982, 0.25, 0.8187], ["O", "2e", 0.1628, 0.25, 0.5448], ["O", "2e", 0.517, 0.25, 0.1136], ["O", "4f", 0.1907, 0.0871, 0.8498], ["O", "4f", 0.4296, 0.6155, 0.2139], ["H", "4f", 0.2902, 0.0331, 0.9795]], "relaxed_in": "r²SCAN", "starting_structure": "a calculated one from the Open Quantum Materials Database"}, "values": {"electron_mass_mₑ": 31, "electron_masses_by_direction_mₑ": {"along a": 22, "along b": 24, "normal to the ab plane": "over 50"}, "electron_density_of_states_mass_mₑ": 12, "effective_density_of_conduction_states_at_300_K_per_cm3": 1.1e+21, "conduction_bottom_at": "Γ", "distance_to_the_next_conduction_band_of_its_spin_eV": 0.0, "distance_to_the_conduction_bottom_of_the_other_spin_eV": 0.18, "hole_mass_mₑ": 13, "hole_masses_by_direction_mₑ": {"along b": 6.5, "at 8° from c": 18, "at 8° from the normal to the bc plane": "over 50"}, "hole_density_of_states_mass_mₑ": 8.4, "effective_density_of_valence_states_at_300_K_per_cm3": 6.1e+20, "valence_top_at": "zone-boundary point k = (0.5, 0, −0.5)", "distance_to_the_next_valence_band_of_its_spin_eV": 0.0, "distance_to_the_valence_top_of_the_other_spin_eV": 1.38}, "ground_state": {"method": "r²SCAN", "program": "dft", "energy_above_hull_meV_per_atom": 1, "magnetic_order": "ferromagnetic", "kind_of_order_is_decided_in_this_method": false}, "notes_on_the_results": {"notes": ["Electrons, whose edge lies at Γ: 22.0 mₑ along a, 23.5 along b and 120 normal to the ab plane, with a harmonic mean of 31.1. Their density-of-states mass, that of one band with both spins which would hold as many carriers as all their valleys do, is 12.3 mₑ. At the edge's own wavevector, the next band of its spin lies 0.10 eV higher. Among the states within 0.1 eV of the edge, that vertical distance falls to zero. The other spin's edge lies about 0.18 eV higher.", "Holes, whose edge lies at the zone-boundary point k = (0.5, 0, −0.5): 6.46 mₑ along b, 17.6 at 8° from c and 70 at 8° from the normal to the bc plane, with a harmonic mean of 13.3. Their density-of-states mass, that of one band with both spins which would hold as many carriers as all their valleys do, is 8.40 mₑ. At the edge's own wavevector, the next band of its spin lies 0.14 eV lower. Among the states within 0.1 eV of the edge, that vertical distance falls to zero. The other spin's edge lies about 1.38 eV lower.", "The gap of these bands, 0.83 eV, is well under HSE06's, 2.13, so their edges may be other states than the real ones, or have other shapes.", "The remaining notes are on the crystal's structure and ground state.", "The magnetic order is undecided, since the lowest states are too close to rank with confidence.", "Without a U, the gap in r²SCAN of a compound with moments on an open d shell can be several times too narrow."], "on_the_method": {"known_error": "We have no test on magnets or on bands as narrow as its electrons' and holes', whose masses depend strongly on the functional, and whose real carriers often hop as small polarons."}}, "run_times": {"this_property": ["r²SCAN single point with band energies, 6 runs (24 atoms, 96 k-points, spin-polarised): from 9 s (bands at 1 k-point) to 1.8 min (bands at 320 k-points) on 16 vCPUs, summing to 4.7 min.", "BoltzTraP2, band interpolation and Boltzmann transport (24 atoms, 8 bands, 325 irreducible k-points): 4 s on 4 vCPUs (AMD EPYC).", "Together these used 76 vCPU-minutes."]}}